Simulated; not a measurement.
{"formula": "IrSbSe", "space_group": "P2_13", "property": "surface energy and band edges", "of": {"face": "(1 1 0)", "termination": "Se, with Ir2SbSe at 1.13 Å beneath it as cut"}, "method": {"name": "r²SCAN on a slab, with HSE06 for the band edges that are marked so", "program": "dft", "known_error": "In our tests on ten faces, ionisation energies were on average 0.4 eV off in HSE06 and 0.8 in r²SCAN, and up to 1.1 and 1.7 too low (MgO), and seven faces' affinities 0.3 and 0.4 eV off on average, and up to 0.9 and 1.2; the surface energy is untested."}, "notes": ["The band edges are the crystal's own, and leave out the face's states in the gap.", "The cut isn't flat, but goes round some atoms.", "The cut breaks 7.3 Ir–Se (2.57 Å), 3.6 Ir–Sb (2.61 Å) and 3.6 Sb–Se (2.64 Å) bonds per nm², for the two new faces together.", "The slab is bare and stoichiometric. A learned potential (PET-OMat) chose its cut and starting positions, from which r²SCAN relaxed it, with its middle held. A reconstruction may have been missed.", "The values leave out spin–orbit coupling.", "The remaining notes are on the crystal's structure and ground state.", "The gap in r²SCAN is typically 20 to 30% too narrow, by our tests."], "values": {"surface_energy_J_per_m2": 1.5, "ionisation_energy_eV": 5.43, "electron_affinity_eV": 3.95, "ionisation_energy_hse06_eV": 5.59, "electron_affinity_hse06_eV": 3.68, "gap_at_face_eV": 0.17, "filled_surface_states_above_valence_top_eV": 0.42, "empty_surface_states_below_conduction_bottom_eV": 0.89, "tensile_surface_stress_averaged_over_directions_N_per_m": 0.6, "outer_atoms_move_out_from_slab_middle_A": {"Se": -0.17}}, "structure": {"cell": {"a": 6.229}, "sites": [["Ir", "4a", 0.254, 0.254, 0.254], ["Sb", "4a", 0.626, 0.626, 0.626], ["Se", "4a", 0.8703, 0.8703, 0.8703]], "relaxed_in": "r²SCAN", "starting_structure": "a calculated one from the Materials Project", "slab": {"atoms": 60, "thickness_A": 22.0, "surface_cell": {"a": 6.23, "b": 8.81, "gamma": 90.0}}}, "ground_state": {"method": "r²SCAN", "program": "dft", "energy_above_hull_meV_per_atom": 0, "magnetic_order": "none"}, "notes_on_the_results": {"notes": ["The band edges in HSE06 rest on its gap for the crystal, of 1.91 eV. In our tests on eight semiconductors of Ru or Ir, HSE06's gaps were 0.3 eV wider than measured on average, and r²SCAN's were the nearer in six.", "Another cut of this face gives 1.53 J/m²."]}, "run_times": {"this_property": ["The learned potential PET-OMat, first guess at the structure, which DFT may not use (12 atoms): 14 s on 4 vCPUs (AMD EPYC).", "The learned potential PET-OMat, screening and relaxations of candidate slabs, 3 runs (at most 128 atoms): from 45 s (1 face) to 2.9 min (8 faces) on 16 vCPUs, summing to 5.2 min.", "r²SCAN relaxation in a fixed cell, 2 runs (cell with vacuum): 59 s (24 atoms, 9 k-points, 5 steps) and 68 s (36 atoms, 6 k-points, 6 steps) on 4 vCPUs.", "r²SCAN relaxation in a fixed cell (36 atoms, 30 k-points, cell with vacuum, 4 steps): 5 s on one H100 GPU.", "r²SCAN single point, 4 runs: from 30 s (12 atoms, 150 k-points) to 2.5 min (12 atoms, 945 k-points) on 4 vCPUs, summing to 5.4 min.", "r²SCAN single point (36 atoms, 63 k-points, cell with vacuum): 5 s on one H100 GPU.", "r²SCAN relaxation in a fixed cell, 7 runs (cell with vacuum): from 40 s (48 atoms, 6 k-points, 6 steps) to 3.5 min (72 atoms, 18 k-points, 7 steps) on 16 vCPUs (AMD EPYC), summing to 11 min.", "r²SCAN single point, 8 runs (cell with vacuum): from 23 s (36 atoms, 12 k-points) to 4.2 min (72 atoms, 36 k-points) on 16 vCPUs (AMD EPYC), summing to 11 min.", "r²SCAN single point, 3 runs: from 23 s (12 atoms, 160 k-points) to 65 s (36 atoms, 6 k-points, cell with vacuum) on 4 vCPUs (AMD EPYC), summing to 2.0 min.", "r²SCAN single point with band energies, 4 runs (cell with vacuum): from 49 s (36 atoms, 25 k-points, bands at 16 k-points) to 5.5 min (60 atoms, 63 k-points, bands at 16 k-points) on 16 vCPUs (AMD EPYC), summing to 13 min.", "r²SCAN single point with band energies, 2 runs (12 atoms, bands at 1 k-point): 8 s (32 k-points) and 9 s (54 k-points) on 4 vCPUs (AMD EPYC).", "HSE06 single point with band energies (12 atoms, 54 k-points, bands at 4 k-points): 45 s on 16 vCPUs (AMD EPYC).", "HSE06 single point, 4 runs (cell with vacuum): from 59 s (24 atoms, 9 k-points) to 8.5 min (48 atoms, 8 k-points) on 16 vCPUs (AMD EPYC), summing to 15 min.", "Together these used 16 vCPU-hours and 11 s of an H100.", "These runs were for 4 cuts of its faces together."]}}